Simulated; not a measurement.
{"formula": "Nb9MoO25", "space_group": "C2", "property": "surface energy and work function", "of": {"face": "(1 0 -1)", "termination": "O, with Nb at 0.38 Å, O (out of NbO) at 0.99 Å, half a plane of O at 1.41 Å, Nb (out of NbO) at 1.91 Å, O at 2.04 Å, O at 2.61 Å and O at 3.06 Å beneath it as cut"}, "method": {"name": "r²SCAN+U (U = 2.7 eV on Mo) on a slab", "program": "dft", "known_error": "In our r²SCAN tests on four faces of Fe and Ni, work functions were 0.25 to 1.0 eV too low, and Fe's mean surface energy matched measurement; other magnets' are untested. No slab in those tests had a U."}, "notes": ["The slab was started in the crystal's magnetic order, and no other was tried at the face.", "The surface stress is rough: in our test on one face of a metal, it went from 0.8 to 1.9 N/m with the mesh and the thickness.", "The cut isn't flat, but goes round some atoms.", "The cut breaks 16.5 Nb–O (2.16 to 2.30 Å) bonds per nm², for the two new faces together.", "With a U, the d or f electrons at a face may have several states, and no other was sought.", "The remaining notes are on the crystal's structure and ground state.", "r²SCAN+U can choose the wrong magnetic order, or give one to a crystal that really has none."], "caution": "The crystal's structure or ground state is in some doubt; see the notes after the results.", "values": {"surface_energy_J_per_m2": 0.92, "work_function_eV": 3.7, "tensile_surface_stress_averaged_over_directions_N_per_m": 2.1, "outer_atoms_move_out_from_slab_middle_A": {"O": 0.22}}, "structure": {"cell": {"a": 22.481, "b": 3.821, "c": 15.897, "beta": 135}, "sites": [["Nb", "2a", 0, 0, 0], ["Nb", "4c", 0.0971, 0.9725, 0.3181], ["Nb", "4c", 0.124, 0.9639, 0.807], ["Nb", "4c", 0.183, 0.476, 0.559], ["Nb", "4c", 0.2209, 0.9678, 0.1238], ["Mo", "2b", 0, 0.2199, 0.5], ["O", "2a", 0, 0.479, 0], ["O", "4c", 0.0154, 0.9693, 0.7365], ["O", "4c", 0.0498, 0.9753, 0.1672], ["O", "4c", 0.0568, 0.4707, 0.4827], ["O", "4c", 0.074, 0.9693, 0.6308], ["O", "4c", 0.1112, 0.472, 0.3634], ["O", "4c", 0.1173, 0.9722, 0.0675], ["O", "4c", 0.1484, 0.4675, 0.8072], ["O", "4c", 0.1588, 0.9724, 0.5104], ["O", "4c", 0.1768, 0.9683, 0.9636], ["O", "4c", 0.2132, 0.9711, 0.39], ["O", "4c", 0.2211, 0.4701, 0.7057], ["O", "4c", 0.2478, 0.9681, 0.859]], "relaxed_in": "r²SCAN+U (U = 2.7 eV on Mo)", "starting_structure": "a guess, made by putting other elements into another crystal's structure, and relaxing or resizing it with learned potentials", "slab": {"atoms": 70, "thickness_A": 15.9, "surface_cell": {"a": 3.82, "b": 15.9, "gamma": 90.0}}}, "ground_state": {"method": "r²SCAN+U", "program": "dft", "energy_above_hull_meV_per_atom": 15, "magnetic_order": "ferromagnetic", "kind_of_order_is_decided_in_this_method": false}, "notes_on_the_results": {"notes": ["The slab is bare and stoichiometric. A learned potential (PET-OMat) chose its cut and starting positions, from which r²SCAN+U relaxed it. A reconstruction may have been missed, and no other thickness was tried.", "Another cut of this face gives 0.85 J/m².", "The remaining notes are on the crystal's structure and ground state.", "The ground state's Fermi level lies about 0.2 eV above a gap of about 2.7 eV, with 1 electron between them for every 35 atoms. A functional without exact exchange, or a high symmetry, can spread out a carrier that the real crystal traps.", "The crystal comes out as a metal with its U, which suits insulators: a U favours moments, and an order of charges or orbitals that would open a gap can be missed."]}, "run_times": {"this_property": ["The learned potential PET-OMat, first guess at the structure, which DFT may not use (35 atoms): 9 s on 4 vCPUs (AMD EPYC).", "The learned potential PET-OMat, screening and relaxations of candidate slabs, 5 runs: from 2.3 min (at most 96 atoms, 1 face) to 7.7 min (at most 174 atoms, 9 faces) on 16 vCPUs, summing to 20 min.", "r²SCAN+U relaxation in a fixed cell, 6 runs (spin-polarised, cell with vacuum): from 3.1 min (35 atoms, 40 k-points, 8 steps) to 21 min (70 atoms, 30 k-points, 13 steps) on 16 vCPUs (Intel Xeon), summing to 58 min.", "r²SCAN+U single point, 9 runs (spin-polarised): from 3.5 min (35 atoms, 450 k-points) to 14 min (35 atoms, 540 k-points) on 16 vCPUs, summing to 66 min.", "r²SCAN+U single point with band energies, 2 runs (70 atoms, 60 k-points, bands at 21 k-points, spin-polarised, cell with vacuum): 4.8 to 10 min each on 16 vCPUs.", "Together these used 42 vCPU-hours.", "These runs were for 6 cuts of its faces together."]}}